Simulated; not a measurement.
{"formula": "HfRhP", "space_group": "Pnma", "property": "Bader charges", "method": {"name": "r²SCAN, with Bader's analysis of the density", "program": "our DFT code", "known_error": "In our tests on over 100 crystals, our DFT code's and VASP's mean charges of an element differed by 0.01 e in the median, and by about 0.3 e at most, in perchlorates, where our DFT code's match a calculation with all the electrons."}, "notes": ["A Bader charge is not an oxidation state: in a salt it's usually smaller, and in an alloy it also counts how the atoms share the space.", "Our own script averages the atoms' charges, and gives any maximum of the density on a bond between two like atoms of a non-metal or metalloid to those atoms.", "Electrons between the atoms, as in an electride, count as an atom's unless the density has a maximum there.", "The values leave out spin–orbit coupling."], "structure": {"cell": {"a": 6.451, "b": 3.767, "c": 7.379}, "sites": [["Hf", "4c", 0.0284, 0.25, 0.1801], ["Rh", "4c", 0.1445, 0.25, 0.5635], ["P", "4c", 0.257, 0.25, 0.8766]], "relaxed_in": "r²SCAN", "starting_structure": "a calculated one, made by putting other elements into a structure from the Materials Project or the Crystallography Open Database and relaxing it with the learned potential PET-OMat"}, "values": {"mean_charges_e": {"Hf": 1.73, "Rh": -0.64, "P": -1.09}, "mean_basin_volumes_Å3": {"Hf": 12.6, "Rh": 16.2, "P": 16.0}}, "ground_state": {"method": "r²SCAN", "program": "our DFT code", "energy_above_hull_meV_per_atom": 0, "magnetic_order": "none"}, "run_times": {"this_property": ["Our DFT code, r²SCAN single point with Bader charges (12 atoms, 500 k-points): 52 s on 4 vCPUs (AMD EPYC)."]}}